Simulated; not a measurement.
{"formula": "C11H17CoNO7S2", "space_group": "C2/c", "property": "effective masses", "method": {"name": "r²SCAN+rVV10 without spin–orbit coupling or phonons, as the bare bands' conductivity masses, averaged over each edge's carriers at 300 K", "program": "The DFT code and BoltzTraP2 26.3.1"}, "notes": ["A carrier's mass is the harmonic mean over directions.", "The distance to the next band is the least at one k-point, among the states within 0.1 eV of the edge.", "A density-of-states mass is that of one band with both spins which would hold as many carriers.", "The moments are held in their order, which a real crystal may have lost at 300 K. Another order, even of nearly the same energy, can halve or double a heavy mass.", "Values are capped at 50 mₑ. A heavier mass is only rough, and the interpolation's noise can make it far too light.", "Coordinates of k are in the reciprocal axes of the conventional cell.", "The remaining notes are on the crystal's structure and ground state.", "Without a U, the gap in r²SCAN+rVV10 of a compound with moments on an open d shell can be several times too narrow.", "r²SCAN+rVV10 can choose the wrong magnetic order, or give one to a crystal that really has none."], "caution": "Some of these results are doubtful; see the notes after them.", "structure": {"cell": {"a": 9.657, "b": 11.327, "c": 14.412, "beta": 104}, "sites": [["N", "4e", 0, 0.1485, 0.25], ["H", "4e", 0, 0.8114, 0.25], ["H", "8f", 0.0208, 0.3478, 0.6026], ["H", "8f", 0.0503, 0.2542, 0.9958], ["H", "8f", 0.0789, 0.452, 0.7871], ["H", "8f", 0.1353, 0.2392, 0.568], ["H", "8f", 0.1813, 0.0769, 0.6868], ["H", "8f", 0.179, 0.1102, 0.4283], ["H", "8f", 0.2011, 0.0199, 1.0034], ["H", "8f", 0.2197, 0.4851, 0.0961], ["Co", "4e", 0, 0.3247, 0.25], ["C", "4e", 0, 0.9071, 0.25], ["C", "8f", 0.0457, 0.2993, 0.5434], ["C", "8f", 0.0974, 0.0912, 0.2157], ["C", "8f", 0.1007, 0.0314, 0.7141], ["C", "8f", 0.1974, 0.1747, 0.1825], ["C", "8f", 0.2509, 0.4626, 0.5409], ["O", "4e", 0, 0.4983, 0.25], ["O", "8f", 0.1463, 0.3308, 0.3893], ["O", "8f", 0.168, 0.2833, 0.188], ["O", "8f", 0.2013, 0.3656, 0.8478], ["S", "8f", 0.0932, 0.4036, 0.463]], "relaxed_in": "r²SCAN+rVV10", "starting_structure": "a measured one from the Crystallography Open Database"}, "values": {"electron_mass_mₑ": "over 50", "electron_masses_by_direction_mₑ": {"along b": 43, "at 3° from a": "over 50", "at 3° from the normal to the ab plane": "over 50"}, "electron_density_of_states_mass_mₑ": 11, "effective_density_of_conduction_states_at_300_K_per_cm3": 9.3e+20, "conduction_bottom_at": "Γ", "distance_to_the_next_conduction_band_of_its_spin_eV": 0.0, "distance_to_the_conduction_bottom_of_the_other_spin_eV": 0.21, "hole_mass_mₑ": "over 50", "hole_masses_by_direction_mₑ": {"at 4° from a": "over 50", "along b": "over 50", "at 4° from the normal to the ab plane": "over 50"}, "hole_density_of_states_mass_mₑ": 19, "effective_density_of_valence_states_at_300_K_per_cm3": 2.2e+21, "valence_top_at": "zone-boundary point k = (0.5, 0.5, 0)", "distance_to_the_next_valence_band_of_its_spin_eV": 0.0, "distance_to_the_valence_top_of_the_other_spin_eV": 0.54}, "ground_state": {"method": "r²SCAN+rVV10", "program": "dft", "energy_above_hull_meV_per_atom": 210, "magnetic_order": "ferromagnetic", "kind_of_order_is_decided_in_this_method": false}, "notes_on_the_results": {"notes": ["Electrons, whose edge lies at Γ: 42.7 mₑ along b, 53 at 3° from a and 580 at 3° from the normal to the ab plane, with a harmonic mean of 68. Their density-of-states mass, that of one band with both spins which would hold as many carriers as all their valleys do, is 11.1 mₑ. At the edge's own wavevector, the next band of its spin lies 0.01 eV higher. Among the states within 0.1 eV of the edge, that vertical distance falls to zero. The other spin's edge lies about 0.21 eV higher.", "Holes, whose edge lies at the zone-boundary point k = (0.5, 0.5, 0): 120 mₑ at 4° from a, 140 along b and 510 at 4° from the normal to the ab plane, with a harmonic mean of 170. Their density-of-states mass, that of one band with both spins which would hold as many carriers as all their valleys do, is 19.4 mₑ. At the edge's own wavevector, the next band of its spin lies 0.01 eV lower. Among the states within 0.1 eV of the edge, that vertical distance falls to zero. The other spin's edge lies about 0.54 eV lower.", "HSE06 puts the valence top at Γ, so the holes' masses may differ from these.", "The gap of these bands, 1.57 eV, is well under HSE06's, 3.48, but HSE06 can overstate the gaps of such compounds, so either may be the nearer.", "A check of the slopes at some points suggests that the interpolation makes the holes about 10% too heavy.", "The remaining notes are on the crystal's structure and ground state.", "The magnetic order is undecided, since the lowest states are too close to rank with confidence. The spins lie 7.4 Å or more apart and hardly couple, so they would be paramagnetic at all but the lowest temperatures."], "on_the_method": {"known_error": "We have no test on magnets or on crystals of molecules or on bands as narrow as its electrons' and holes', whose masses depend strongly on the functional, and whose real carriers often hop as small polarons."}}, "run_times": {"this_property": ["r²SCAN+rVV10 single point with band energies, 4 runs (78 atoms, 48 k-points, spin-polarised): from 90 s (bands at 23 k-points) to 13 min (bands at 320 k-points) on 16 vCPUs (Intel Xeon), summing to 29 min.", "BoltzTraP2, band interpolation and Boltzmann transport (78 atoms, 14 bands, 23 irreducible k-points): 5 s on 4 vCPUs (AMD EPYC).", "Together these used 7.8 vCPU-hours."]}}